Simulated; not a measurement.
{"material": "FeB₄ on SiGe(001)", "family": "metallic compounds on silicon and germanium", "design": {"semiconductor": "SiGe", "face": "(001)", "contact": "FeB4"}, "name": "FeB₄ on SiGe(001)", "semiconductor": "SiGe", "semiconductor_face": "(001)", "contact": "FeB4", "contact_structure": "relaxed from COD 1512396", "contact_space_group": "Pnnm", "spin": "none, so any magnetic order is left out", "terminating_element": null, "segregated_element": null, "method": "Periodic cells of alternating semiconductor and contact, each with two interfaces and its own orientation of the contact, which takes the strain. The learned potential PET-MAD chose each cell's endings and arrangement. Our DFT code then relaxed all but the semiconductor's middle in r²SCAN (PAW, 480 eV). A barrier joins r²SCAN's Fermi level to the bulk's HSE06 band edges through the electrostatic potential in that middle, with spin–orbit coupling in the valence edge. It and the interface energy are means of the cell's two interfaces. The interface energy is against the bulk semiconductor and the strained contact, whose strain energy is the learned potential's, at the chemical potentials given, which are in the middle of any range that is left free, and against the pure element for any added atoms. That with no reservoir has each cell at the potentials that favour it least, of those that the two crystals allow. A relaxation has settled once its forces are under 0.12 eV/Å and the next step promises under 0.03 eV, or once they are under 0.35 eV/Å and two steps have gained under 0.03 eV.", "check_against_measurements": {"summary": "This method failed its comparison with measurements on such contacts. Against published barriers of 12 compound contacts on Si and Ge, half of them sputtered nitrides and most with one reading, it was 0.30 eV off (root mean square). The difference between two contacts was 0.36 eV off, which is worse than the 0.26 eV of predicting none, and had the right sign in only 7 of 18 pairs that differ by 0.2 eV or more. Three of the nitrides, including the worst miss, had an amorphous layer at the interface, which the calculation lacks, but it fails without them too. SiGe and interface energies are unchecked. So these values are this method's, and aren't known to be a real contact's.", "properties": {}}, "notes": ["every interface is clean and at 0 K; the search lets the outer 3 to 4 Å of each crystal mix, which for a reactive metal can take up most or all of the contact, as that may be only 11 Å thick", "the search is short and can miss the lowest arrangement, and the barriers have no image lowering or band bending", "the k-mesh is shifted to leave out the zone's centre, so states at a band's very edge aren't sampled; a negative barrier means that the Fermi level lies in the band, and its size is rough", "VASP supplied the band edges' small steps from the k-mesh to the true extrema, and the spin–orbit shift", "SiGe is an ordered crystal, which stands for the alloy with equal parts"], "electron_barrier_eV": 0.68, "hole_barrier_eV": 0.35, "hse06_band_gap_eV": 1.03, "interface_energy_J_per_m2": 1.63, "interface_energy_with_no_reservoir_J_per_m2": 1.88, "values_are": "means over the cells", "cells_without_a_result": 0, "barrier_standard_error_eV": 0.08, "barrier_standard_error_is": "from the 0.14 eV by which such a contact's cells usually scatter", "chemical_potentials_against_the_elements_eV": {"Si": 0.01, "Ge": 0.01, "Fe": -0.25, "B": -0.05}, "cells": [{"contact_face": "(010)", "contact_strains_percent": [-2.5, -2.9], "area_angstrom2": 76.9, "formula": "B120Fe40Ge43Si45", "electron_barrier_eV": 0.7, "hole_barrier_eV": 0.34, "interface_energy_J_per_m2": 1.73, "k_mesh": [4, 4, 1], "largest_force_eV_per_angstrom": 0.119, "relaxation_settled": true, "thickest_mixed_layer_angstrom": 0.2, "contact_atoms": 160, "contact_atoms_over_3.6_angstrom_from_the_semiconductors": 101, "structure_from_the_learned_potential": {"lattice_angstrom": [[3.921, 7.841, 0.0], [-7.841, 3.921, 0.0], [-4.868, -1.42, 38.463]], "species": ["Fe", "Fe", "Fe", "Fe", "Fe", "Fe", "B", "B", "B", "B", "B", "B", "B", "B", "B", "B", "B", "B", "B", "B", "B", "B", "B", "B", "B", "B", "B", "B", "B", "B", "Fe", "Fe", "Fe", "Fe", "Fe", "Fe", "Si", "Si", "Si", "Si", "Fe", "Fe", "Ge", "Si", "Ge", "Ge", "Ge", "Ge", "Si", "Si", "Si", "Si", "Si", "Ge", "Ge", "Ge", "Ge", "Ge", "Si", "Si", "Si", "Si", "Si", "Ge", "Ge", "Ge", "Ge", "Ge", "Si", "Si", "Si", "Si", "Si", "Ge", "Ge", "Ge", "Ge", "Ge", "Si", "Si", "Si", "Si", "Si", "Ge", "Ge", "Ge", "Ge", "Ge", "Si", "Si", "Si", "Si", "Si", "Ge", "Ge", "Ge", "Ge", "Ge", "Si", "Si", "Si", "Si", "Si", "Ge", "Ge", "Ge", "Ge", "Ge", "Si", "Si", "Si", "Si", "Si", "Ge", "Ge", "Ge", "Ge", "Ge", "Si", "Si", "Ge", "Si", "Si", "Fe", "Ge", "Fe", "Ge", "Si", "Fe", "Fe", "Fe", "Fe", "Fe", "Fe", "B", "B", "B", "B", "B", "B", "B", "B", "B", "B", "B", "B", "B", "B", "B", "B", "B", "B", "B", "B", "B", "B", "B", "B", "Fe", "Fe", "Fe", "Fe", "Fe", "Fe", "B", "B", "B", "B", "B", "B", "B", "B", "B", "B", "B", "B", "B", "B", "B", "B", "B", "B", "B", "B", "B", "B", "B", "B", "Fe", "Fe", "Fe", "Fe", "Fe", "Fe", "B", "B", "B", "B", "B", "B", "B", "B", "B", "B", "B", "B", "B", "B", "B", "B", "B", "B", "B", "B", "B", "B", "B", "B", "Fe", "Fe", "Fe", "Fe", "Fe", "Fe", "B", "B", "B", "B", "B", "B", "B", "B", "B", "B", "B", "B", "B", "B", "B", "B", "B", "B", "B", "B", "B", "B", "B", "B"], "cartesian_positions_angstrom": [[-5.148, 8.022, -15.386], [-2.549, 3.39, -15.366], [-1.244, 6.05, -15.338], [-6.455, 5.376, -15.346], [-3.844, 10.626, -15.314], [0.086, 8.638, -15.296], [-3.174, 5.371, -14.689], [0.738, 3.418, -14.679], [-1.872, 7.983, -14.611], [-0.524, 0.81, -14.587], [-4.467, 2.731, -14.584], [2.048, 6.036, -14.571], [-4.768, 6.196, -14.445], [-0.884, 4.205, -14.405], [-6.076, 3.56, -14.37], [0.424, 6.821, -14.335], [-3.475, 8.814, -14.345], [-2.147, 1.579, -14.286], [1.77, 4.506, -13.637], [-3.456, 3.891, -13.624], [-2.191, 6.473, -13.552], [0.604, 1.982, -13.534], [-0.866, 9.106, -13.485], [-4.488, 7.657, -13.504], [-1.875, 3.096, -13.442], [-0.645, 5.65, -13.434], [-5.694, 5.058, -13.449], [3.08, 7.157, -13.399], [-3.136, 10.257, -13.386], [0.798, 8.272, -13.302], [-3.901, 5.738, -12.795], [0.012, 3.794, -12.733], [-5.173, 3.233, -12.715], [-2.674, 8.234, -12.706], [-1.067, 1.355, -12.699], [1.114, 6.152, -12.673], [-5.456, 8.01, -11.763], [-2.742, 3.863, -11.752], [-3.382, 11.439, -11.73], [-0.573, 8.104, -11.713], [-6.33, 5.683, -11.639], [-1.548, 5.992, -11.611], [1.96, 7.713, -11.115], [0.256, 5.167, -10.525], [-3.894, 6.144, -10.519], [-0.266, 2.643, -10.44], [-4.003, 2.168, -10.355], [-3.88, 9.533, -10.338], [-5.938, 5.838, -9.197], [-1.817, 5.916, -9.191], [1.937, 5.831, -8.989], [-2.036, 1.994, -8.96], [-1.976, 9.812, -8.905], [-1.888, 7.792, -7.649], [-1.994, 4.005, -7.661], [-5.869, 7.758, -7.656], [-5.919, 3.979, -7.64], [1.956, 7.827, -7.598], [0.01, 7.836, -6.214], [-3.939, 3.95, -6.254], [-3.896, 7.813, -6.274], [-0.006, 0.011, -6.224], [-0.007, 3.918, -6.274], [-3.921, 1.96, -4.852], [-3.921, 5.881, -4.852], [-3.921, 9.802, -4.852], [0.0, 1.96, -4.852], [0.0, 5.881, -4.852], [1.96, 5.881, -3.465], [-1.96, 1.96, -3.465], [-1.96, 5.881, -3.465], [-1.96, 9.802, -3.465], [-5.881, 5.881, -3.465], [1.96, 7.841, -2.079], [-1.96, 3.921, -2.079], [-1.96, 7.841, -2.079], [-5.881, 3.921, -2.079], [1.96, 3.921, -2.079], [-3.921, 7.841, -0.693], [0.0, 0.0, -0.693], [0.0, 3.921, -0.693], [0.0, 7.841, -0.693], [-3.921, 3.921, -0.693], [-3.921, 9.802, 0.693], [0.0, 1.96, 0.693], [0.0, 5.881, 0.693], [-3.921, 1.96, 0.693], [-3.921, 5.881, 0.693], [-1.96, 5.881, 2.079], [-1.96, 9.802, 2.079], [-5.881, 5.881, 2.079], [1.96, 5.881, 2.079], [-1.96, 1.96, 2.079], [-1.96, 7.841, 3.465], [-5.881, 3.921, 3.465], [1.96, 3.921, 3.465], [1.96, 7.841, 3.465], [-1.96, 3.921, 3.465], [0.0, 3.921, 4.852], [0.0, 7.841, 4.852], [-3.921, 3.921, 4.852], [-3.921, 7.841, 4.852], [0.0, 0.0, 4.852], [-0.013, 5.9, 6.227], [-3.874, 1.944, 6.279], [-3.988, 5.885, 6.235], [-3.868, 9.795, 6.234], [-0.006, 1.952, 6.26], [1.993, 6.0, 7.559], [-2.025, 5.867, 7.574], [-1.916, 9.749, 7.674], [-5.922, 5.905, 7.7], [-1.915, 1.875, 7.718], [1.846, 4.097, 8.934], [-1.938, 3.915, 8.922], [-5.97, 3.896, 9.022], [-1.926, 7.734, 9.048], [1.99, 7.753, 9.23], [-3.928, 3.807, 10.265], [-0.076, 4.334, 10.432], [-4.185, 8.379, 10.523], [-0.018, 7.063, 10.531], [-3.819, 11.464, 10.737], [1.574, 5.662, 11.506], [-0.985, 9.794, 11.529], [-2.188, 7.653, 11.521], [-0.118, 2.191, 11.532], [-3.361, 5.58, 11.651], [-3.534, 9.893, 12.535], [-0.927, 5.344, 12.58], [-6.253, 4.54, 12.588], [-4.708, 7.35, 12.612], [0.344, 7.879, 12.64], [-2.216, 2.688, 12.641], [1.174, 2.596, 13.234], [3.67, 7.86, 13.244], [2.437, 5.256, 13.256], [-2.784, 4.597, 13.333], [-1.454, 7.201, 13.338], [0.862, 6.04, 13.348], [-0.107, 9.804, 13.393], [2.144, 8.653, 13.362], [-0.452, 3.414, 13.382], [-4.42, 5.42, 13.414], [-3.022, 8.034, 13.415], [-1.742, 10.612, 13.435], [-5.732, 7.69, 14.196], [-7.043, 5.059, 14.22], [-4.423, 10.315, 14.213], [-3.098, 3.145, 14.262], [-1.793, 5.722, 14.273], [-0.477, 8.344, 14.304], [-0.16, 4.906, 14.444], [-5.415, 4.265, 14.464], [-1.492, 2.308, 14.488], [-2.801, 9.515, 14.499], [1.137, 7.53, 14.49], [-4.107, 6.896, 14.514], [1.739, 5.59, 15.178], [0.446, 2.969, 15.193], [-2.175, 7.562, 15.22], [3.045, 8.21, 15.21], [-3.483, 4.949, 15.237], [-0.87, 10.174, 15.246], [-2.834, 2.994, 15.924], [-6.754, 4.938, 15.886], [-0.226, 8.212, 15.943], [-4.124, 10.165, 15.87], [-1.537, 5.602, 15.922], [-5.437, 7.549, 15.87], [-1.237, 2.187, 16.164], [-5.161, 4.154, 16.162], [1.379, 7.406, 16.165], [-2.534, 9.373, 16.178], [0.066, 4.797, 16.141], [-3.848, 6.766, 16.176], [0.079, 9.704, 16.887], [-3.847, 11.652, 16.855], [-1.24, 7.082, 16.881], [-5.154, 9.04, 16.84], [-2.548, 4.475, 16.882], [-6.454, 6.43, 16.851], [2.394, 8.536, 17.172], [-1.527, 10.505, 17.187], [1.088, 5.915, 17.166], [-2.834, 7.885, 17.189], [-0.215, 3.31, 17.166], [-4.147, 5.275, 17.187], [-2.182, 2.666, 17.851], [-6.109, 4.622, 17.843], [0.428, 7.882, 17.851], [-3.498, 9.843, 17.843], [-0.878, 5.268, 17.843], [-4.803, 7.236, 17.851], [-0.247, 9.859, 18.531], [3.674, 7.894, 18.509], [-1.558, 7.241, 18.529], [2.366, 5.278, 18.502], [-2.863, 4.634, 18.532], [1.065, 2.671, 18.507], [2.08, 8.696, 18.824], [-1.849, 10.661, 18.835], [0.777, 6.074, 18.827], [-3.154, 8.041, 18.844], [-0.523, 3.469, 18.826], [-4.459, 5.434, 18.843], [-3.149, 3.148, 19.507], [-7.073, 5.108, 19.496], [-0.541, 8.366, 19.504], [-4.465, 10.324, 19.497], [-1.84, 5.753, 19.508], [-5.761, 7.716, 19.502], [-1.548, 2.346, 19.809], [-5.478, 4.306, 19.825], [1.06, 7.565, 19.813], [-2.865, 9.527, 19.82], [-0.247, 4.955, 19.824], [-4.172, 6.918, 19.839], [3.038, 8.214, 20.471], [-0.887, 10.175, 20.482], [1.727, 5.589, 20.492], [-2.192, 7.554, 20.5], [0.431, 2.998, 20.488], [-3.496, 4.956, 20.503], [-2.827, 2.997, 21.152], [-6.748, 4.947, 21.15], [-0.221, 8.201, 21.156], [-4.142, 10.152, 21.148], [-1.532, 5.604, 21.173], [-5.444, 7.553, 21.169], [-1.217, 2.192, 21.453], [-5.151, 4.146, 21.479], [1.383, 7.404, 21.46], [-2.536, 9.354, 21.469], [0.059, 4.805, 21.483], [-3.847, 6.761, 21.497], [0.095, 9.688, 22.131], [-3.826, 11.638, 22.128], [-1.247, 7.095, 22.192], [-5.17, 9.032, 22.18], [-2.547, 4.492, 22.186], [-6.464, 6.434, 22.172], [2.411, 8.531, 22.396], [-1.513, 10.484, 22.43], [1.085, 5.922, 22.437], [-2.832, 7.876, 22.479], [-0.211, 3.318, 22.451], [-4.141, 5.271, 22.471]]}, "structure_relaxed_in_r2scan": {"lattice_angstrom": [[3.921, 7.841, 0.0], [-7.841, 3.921, 0.0], [-4.786, -1.463, 38.47]], "species": ["Fe", "Fe", "Fe", "Fe", "Fe", "Fe", "B", "B", "B", "B", "B", "B", "B", "B", "B", "B", "B", "B", "B", "B", "B", "B", "B", "B", "B", "B", "B", "B", "B", "B", "Fe", "Fe", "Fe", "Fe", "Fe", "Fe", "Si", "Si", "Si", "Si", "Fe", "Fe", "Ge", "Si", "Ge", "Ge", "Ge", "Ge", "Si", "Si", "Si", "Si", "Si", "Ge", "Ge", "Ge", "Ge", "Ge", "Si", "Si", "Si", "Si", "Si", "Ge", "Ge", "Ge", "Ge", "Ge", "Si", "Si", "Si", "Si", "Si", "Ge", "Ge", "Ge", "Ge", "Ge", "Si", "Si", "Si", "Si", "Si", "Ge", "Ge", "Ge", "Ge", "Ge", "Si", "Si", "Si", "Si", "Si", "Ge", "Ge", "Ge", "Ge", "Ge", "Si", "Si", "Si", "Si", "Si", "Ge", "Ge", "Ge", "Ge", "Ge", "Si", "Si", "Si", "Si", "Si", "Ge", "Ge", "Ge", "Ge", "Ge", "Si", "Si", "Ge", "Si", "Si", "Fe", "Ge", "Fe", "Ge", "Si", "Fe", "Fe", "Fe", "Fe", "Fe", "Fe", "B", "B", "B", "B", "B", "B", "B", "B", "B", "B", "B", "B", "B", "B", "B", "B", "B", "B", "B", "B", "B", "B", "B", "B", "Fe", "Fe", "Fe", "Fe", "Fe", "Fe", "B", "B", "B", "B", "B", "B", "B", "B", "B", "B", "B", "B", "B", "B", "B", "B", "B", "B", "B", "B", "B", "B", "B", "B", "Fe", "Fe", "Fe", "Fe", "Fe", "Fe", "B", "B", "B", "B", "B", "B", "B", "B", "B", "B", "B", "B", "B", "B", "B", "B", "B", "B", "B", "B", "B", "B", "B", "B", "Fe", "Fe", "Fe", "Fe", "Fe", "Fe", "B", "B", "B", "B", "B", "B", "B", "B", "B", "B", "B", "B", "B", "B", "B", "B", "B", "B", "B", "B", "B", "B", "B", "B"], "cartesian_positions_angstrom": [[-5.204, 7.992, -15.425], [-2.596, 3.38, -15.415], [-1.301, 6.0, -15.41], [-6.497, 5.371, -15.424], [-3.886, 10.58, -15.392], [0.02, 8.618, -15.373], [-3.226, 5.352, -14.704], [0.687, 3.389, -14.687], [-1.919, 7.942, -14.644], [-0.579, 0.781, -14.647], [-4.518, 2.711, -14.628], [2.016, 6.029, -14.585], [-4.835, 6.175, -14.463], [-0.95, 4.19, -14.428], [-6.147, 3.559, -14.428], [0.345, 6.803, -14.386], [-3.54, 8.787, -14.381], [-2.216, 1.549, -14.328], [1.7, 4.509, -13.679], [-3.507, 3.865, -13.668], [-2.239, 6.437, -13.569], [0.499, 1.951, -13.569], [-0.934, 9.096, -13.545], [-4.554, 7.638, -13.504], [-1.928, 3.049, -13.465], [-0.68, 5.624, -13.441], [-5.786, 5.058, -13.483], [3.048, 7.127, -13.495], [-3.181, 10.23, -13.443], [0.716, 8.277, -13.394], [-3.986, 5.696, -12.831], [-0.05, 3.758, -12.808], [-5.25, 3.247, -12.796], [-2.705, 8.225, -12.772], [-1.153, 1.237, -12.765], [1.086, 6.223, -12.723], [-5.624, 8.046, -11.796], [-2.808, 3.843, -11.798], [-3.473, 11.435, -11.816], [-0.591, 8.035, -11.791], [-6.402, 5.704, -11.705], [-1.625, 5.955, -11.657], [1.923, 7.7, -10.984], [0.127, 5.15, -10.398], [-3.87, 6.154, -10.537], [-0.18, 2.713, -10.328], [-3.965, 2.095, -10.374], [-3.906, 9.488, -10.394], [-5.892, 5.888, -9.17], [-1.817, 5.88, -9.123], [1.925, 5.858, -8.991], [-2.005, 1.945, -8.946], [-1.982, 9.811, -8.956], [-1.899, 7.809, -7.653], [-2.013, 3.958, -7.627], [-5.861, 7.795, -7.633], [-5.908, 3.975, -7.659], [1.966, 7.81, -7.558], [0.005, 7.839, -6.208], [-3.955, 3.94, -6.239], [-3.891, 7.82, -6.258], [0.012, 0.01, -6.22], [-0.008, 3.912, -6.259], [-3.921, 1.96, -4.852], [-3.921, 5.881, -4.852], [-3.921, 9.802, -4.852], [0.0, 1.96, -4.852], [0.0, 5.881, -4.852], [1.96, 5.881, -3.465], [-1.96, 1.96, -3.465], [-1.96, 5.881, -3.465], [-1.96, 9.802, -3.465], [-5.881, 5.881, -3.465], [1.96, 7.841, -2.079], [-1.96, 3.921, -2.079], [-1.96, 7.841, -2.079], [-5.881, 3.921, -2.079], [1.96, 3.921, -2.079], [-3.921, 7.841, -0.693], [0.0, 0.0, -0.693], [0.0, 3.921, -0.693], [0.0, 7.841, -0.693], [-3.921, 3.921, -0.693], [-3.921, 9.802, 0.693], [0.0, 1.96, 0.693], [0.0, 5.881, 0.693], [-3.921, 1.96, 0.693], [-3.921, 5.881, 0.693], [-1.96, 5.881, 2.079], [-1.96, 9.802, 2.079], [-5.881, 5.881, 2.079], [1.96, 5.881, 2.079], [-1.96, 1.96, 2.079], [-1.96, 7.841, 3.465], [-5.881, 3.921, 3.465], [1.96, 3.921, 3.465], [1.96, 7.841, 3.465], [-1.96, 3.921, 3.465], [0.0, 3.921, 4.852], [0.0, 7.841, 4.852], [-3.921, 3.921, 4.852], [-3.921, 7.841, 4.852], [0.0, 0.0, 4.852], [-0.014, 5.902, 6.228], [-3.895, 1.94, 6.261], [-3.986, 5.894, 6.231], [-3.885, 9.795, 6.233], [0.012, 1.958, 6.236], [1.985, 6.02, 7.575], [-2.026, 5.863, 7.561], [-1.93, 9.73, 7.662], [-5.924, 5.909, 7.69], [-1.909, 1.864, 7.643], [1.877, 4.113, 8.953], [-1.978, 3.879, 8.863], [-5.981, 3.894, 9.0], [-1.938, 7.706, 9.06], [2.019, 7.824, 9.229], [-3.948, 3.763, 10.235], [-0.17, 4.338, 10.375], [-4.2, 8.402, 10.592], [0.027, 7.025, 10.47], [-3.805, 11.453, 10.73], [1.494, 5.478, 11.462], [-1.005, 9.732, 11.518], [-2.215, 7.596, 11.502], [-0.078, 2.195, 11.509], [-3.303, 5.507, 11.636], [-3.451, 9.9, 12.498], [-0.968, 5.226, 12.572], [-6.208, 4.543, 12.573], [-4.744, 7.168, 12.594], [0.374, 7.849, 12.609], [-2.198, 2.636, 12.636], [1.175, 2.545, 13.218], [3.669, 7.811, 13.164], [2.479, 5.181, 13.179], [-2.773, 4.509, 13.314], [-1.447, 7.137, 13.277], [0.861, 5.958, 13.299], [-0.091, 9.746, 13.356], [2.182, 8.589, 13.292], [-0.442, 3.345, 13.357], [-4.386, 5.339, 13.405], [-3.041, 7.972, 13.356], [-1.711, 10.568, 13.406], [-5.717, 7.639, 14.15], [-7.05, 4.997, 14.191], [-4.398, 10.263, 14.141], [-3.083, 3.066, 14.247], [-1.78, 5.666, 14.247], [-0.454, 8.269, 14.258], [-0.133, 4.842, 14.399], [-5.386, 4.21, 14.439], [-1.454, 2.219, 14.449], [-2.768, 9.444, 14.436], [1.185, 7.455, 14.415], [-4.084, 6.826, 14.472], [1.775, 5.526, 15.166], [0.472, 2.911, 15.184], [-2.135, 7.493, 15.208], [3.083, 8.12, 15.21], [-3.449, 4.87, 15.231], [-0.841, 10.102, 15.227], [-2.813, 2.921, 15.899], [-6.733, 4.873, 15.849], [-0.216, 8.153, 15.907], [-4.11, 10.098, 15.82], [-1.521, 5.543, 15.894], [-5.413, 7.483, 15.831], [-1.215, 2.111, 16.114], [-5.137, 4.085, 16.118], [1.393, 7.346, 16.098], [-2.522, 9.31, 16.114], [0.089, 4.735, 16.09], [-3.827, 6.7, 16.125], [0.097, 9.636, 16.856], [-3.817, 11.58, 16.823], [-1.219, 7.021, 16.854], [-5.124, 8.971, 16.808], [-2.518, 4.404, 16.858], [-6.429, 6.364, 16.818], [2.406, 8.471, 17.11], [-1.522, 10.445, 17.132], [1.1, 5.86, 17.104], [-2.83, 7.825, 17.128], [-0.207, 3.252, 17.108], [-4.133, 5.216, 17.136], [-2.16, 2.593, 17.831], [-6.079, 4.554, 17.82], [0.456, 7.819, 17.821], [-3.466, 9.775, 17.81], [-0.848, 5.206, 17.819], [-4.78, 7.168, 17.828], [-0.193, 9.78, 18.512], [3.729, 7.812, 18.489], [-1.504, 7.16, 18.511], [2.42, 5.202, 18.478], [-2.805, 4.553, 18.515], [1.115, 2.593, 18.487], [2.122, 8.62, 18.772], [-1.811, 10.585, 18.79], [0.815, 6.005, 18.773], [-3.118, 7.971, 18.79], [-0.492, 3.395, 18.774], [-4.42, 5.359, 18.797], [-3.109, 3.073, 19.49], [-7.033, 5.034, 19.473], [-0.5, 8.291, 19.483], [-4.42, 10.25, 19.471], [-1.798, 5.678, 19.492], [-5.727, 7.644, 19.483], [-1.496, 2.266, 19.762], [-5.424, 4.227, 19.775], [1.116, 7.487, 19.757], [-2.814, 9.448, 19.774], [-0.186, 4.874, 19.769], [-4.117, 6.84, 19.785], [3.07, 8.147, 20.435], [-0.857, 10.106, 20.444], [1.762, 5.529, 20.442], [-2.168, 7.49, 20.446], [0.454, 2.924, 20.442], [-3.463, 4.885, 20.463], [-2.822, 2.941, 21.144], [-6.737, 4.886, 21.132], [-0.21, 8.149, 21.138], [-4.128, 10.096, 21.131], [-1.518, 5.545, 21.162], [-5.437, 7.495, 21.155], [-1.198, 2.125, 21.418], [-5.125, 4.076, 21.438], [1.41, 7.345, 21.416], [-2.509, 9.282, 21.436], [0.096, 4.732, 21.434], [-3.823, 6.695, 21.455], [0.101, 9.636, 22.127], [-3.815, 11.58, 22.116], [-1.212, 7.025, 22.16], [-5.141, 8.97, 22.156], [-2.527, 4.429, 22.178], [-6.446, 6.364, 22.156], [2.425, 8.479, 22.371], [-1.506, 10.424, 22.399], [1.106, 5.866, 22.388], [-2.801, 7.807, 22.444], [-0.195, 3.249, 22.413], [-4.132, 5.213, 22.423]]}}, {"contact_face": "(100)", "contact_strains_percent": [2.0, -4.2], "area_angstrom2": 92.2, "formula": "B144Fe46Ge48Si54", "electron_barrier_eV": 0.61, "hole_barrier_eV": 0.42, "interface_energy_J_per_m2": 1.4, "rough_electron_barriers_at_the_semiconductors_upper_and_lower_faces_from_the_field_in_its_middle_eV": [0.56, 0.66], "k_mesh": [4, 4, 1], "largest_force_eV_per_angstrom": 0.149, "relaxation_settled": true, "thickest_mixed_layer_angstrom": 0.4, "contact_atoms": 190, "contact_atoms_over_3.6_angstrom_from_the_semiconductors": 125, "structure_from_the_learned_potential": {"lattice_angstrom": [[3.921, 7.841, 0.0], [-7.841, 7.841, 0.0], [3.59, 0.697, 37.906]], "species": ["B", "B", "B", "B", "B", "B", "Fe", "Fe", "Fe", "Fe", "Fe", "Fe", "B", "B", "B", "B", "B", "B", "B", "B", "B", "B", "B", "B", "B", "B", "B", "B", "B", "B", "B", "B", "B", "B", "B", "B", "Fe", "Fe", "Fe", "Fe", "Fe", "Fe", "Si", "Si", "Si", "Si", "Si", "Fe", "Fe", "Ge", "Ge", "Si", "Ge", "Ge", "Ge", "Ge", "Si", "Si", "Si", "Si", "Si", "Si", "Ge", "Ge", "Ge", "Ge", "Ge", "Ge", "Si", "Si", "Si", "Si", "Si", "Si", "Ge", "Ge", "Ge", "Ge", "Ge", "Ge", "Si", "Si", "Si", "Si", "Si", "Si", "Ge", "Ge", "Ge", "Ge", "Ge", "Ge", "Si", "Si", "Si", "Si", "Si", "Si", "Ge", "Ge", "Ge", "Ge", "Ge", "Ge", "Si", "Si", "Si", "Si", "Si", "Si", "Ge", "Ge", "Ge", "Ge", "Ge", "Ge", "Si", "Si", "Si", "Si", "Si", "Si", "Ge", "Ge", "Ge", "Ge", "Ge", "Ge", "Si", "Si", "Si", "Si", "Si", "Si", "Ge", "Ge", "Ge", "Ge", "Ge", "Ge", "Si", "Si", "Si", "Si", "Si", "Si", "Fe", "Fe", "Fe", "Fe", "Fe", "Fe", "Fe", "Fe", "B", "B", "B", "B", "B", "B", "B", "B", "B", "B", "B", "B", "B", "B", "B", "B", "B", "B", "B", "B", "B", "B", "B", "B", "Fe", "Fe", "Fe", "Fe", "Fe", "Fe", "B", "B", "B", "B", "B", "B", "B", "B", "B", "B", "B", "B", "B", "B", "B", "B", "B", "B", "B", "B", "B", "B", "B", "B", "Fe", "Fe", "Fe", "Fe", "Fe", "Fe", "B", "B", "B", "B", "B", "B", "B", "B", "B", "B", "B", "B", "B", "B", "B", "B", "B", "B", "B", "B", "B", "B", "B", "B", "Fe", "Fe", "Fe", "Fe", "Fe", "Fe", "B", "B", "B", "B", "B", "B", "B", "B", "B", "B", "B", "B", "B", "B", "B", "B", "B", "B", "B", "B", "B", "B", "B", "B", "Fe", "Fe", "Fe", "Fe", "Fe", "Fe", "B", "B", "B", "B", "B", "B", "B", "B", "B", "B", "B", "B", "B", "B", "B", "B", "B", "B"], "cartesian_positions_angstrom": [[-1.026, 4.781, -15.681], [-4.29, 10.019, -15.669], [0.278, 7.387, -15.653], [-3.005, 12.601, -15.623], [-5.605, 7.36, -15.615], [1.583, 9.976, -15.604], [0.692, 3.87, -14.988], [-2.576, 9.142, -14.971], [-1.304, 11.621, -14.931], [1.981, 6.429, -14.935], [-3.956, 6.372, -14.917], [-0.651, 1.191, -14.909], [-0.909, 8.072, -14.219], [-4.154, 13.312, -14.151], [-2.231, 5.484, -14.134], [-5.479, 10.709, -14.139], [0.418, 10.663, -14.099], [-6.775, 8.095, -14.056], [-0.737, 4.699, -13.83], [-4.02, 9.895, -13.814], [-2.731, 12.429, -13.744], [0.557, 7.21, -13.754], [-2.468, 7.294, -13.722], [1.838, 9.816, -13.652], [2.205, 4.623, -13.675], [-5.366, 7.204, -13.634], [3.49, 7.274, -13.605], [-3.693, 4.6, -13.593], [-0.607, 2.903, -13.629], [0.852, 2.071, -13.584], [-3.881, 8.116, -13.592], [-1.118, 9.854, -13.552], [-5.157, 5.414, -13.402], [-2.516, 10.686, -13.358], [0.784, 5.511, -13.368], [2.038, 8.041, -13.288], [-1.011, 6.477, -12.818], [-5.42, 9.081, -12.759], [0.302, 8.878, -12.754], [-2.956, 14.139, -12.712], [-2.105, 3.842, -12.662], [-4.157, 11.596, -12.582], [0.077, 2.959, -11.737], [-2.954, 7.867, -11.727], [-0.506, 12.241, -11.675], [1.719, 4.604, -11.656], [3.145, 7.413, -11.501], [-1.669, 10.047, -11.433], [0.996, 6.692, -11.392], [0.771, 10.298, -10.909], [-0.858, 5.239, -10.84], [-0.653, 8.082, -10.823], [-4.127, 9.981, -10.766], [-3.571, 13.223, -10.566], [-3.928, 6.177, -10.222], [-0.009, 1.384, -10.09], [2.072, 6.004, -9.466], [-1.978, 9.905, -9.196], [-5.788, 9.724, -8.991], [-5.853, 5.926, -8.915], [1.944, 9.796, -8.89], [-2.044, 5.804, -8.869], [1.927, 4.017, -7.833], [-1.927, 7.922, -7.723], [1.94, 7.746, -7.683], [-1.934, 11.755, -7.627], [-5.856, 7.851, -7.513], [-1.971, 3.885, -7.494], [-0.041, 0.009, -6.235], [0.068, 3.929, -6.256], [0.001, 7.833, -6.27], [-3.95, 3.906, -6.189], [-3.852, 7.841, -6.232], [-3.972, 11.775, -6.313], [0.0, 1.96, -4.852], [0.0, 5.881, -4.852], [0.0, 9.802, -4.852], [-3.921, 5.881, -4.852], [-3.921, 9.802, -4.852], [-3.921, 13.722, -4.852], [-1.96, 13.722, -3.465], [-5.881, 9.802, -3.465], [1.96, 5.881, -3.465], [1.96, 9.802, -3.465], [-1.96, 5.881, -3.465], [-1.96, 9.802, -3.465], [-5.881, 7.841, -2.079], [1.96, 3.921, -2.079], [1.96, 7.841, -2.079], [-1.96, 3.921, -2.079], [-1.96, 7.841, -2.079], [-1.96, 11.762, -2.079], [-3.921, 3.921, -0.693], [-3.921, 7.841, -0.693], [-3.921, 11.762, -0.693], [0.0, 0.0, -0.693], [0.0, 3.921, -0.693], [0.0, 7.841, -0.693], [-3.921, 5.881, 0.693], [-3.921, 9.802, 0.693], [-3.921, 13.722, 0.693], [0.0, 1.96, 0.693], [0.0, 5.881, 0.693], [0.0, 9.802, 0.693], [1.96, 9.802, 2.079], [-1.96, 5.881, 2.079], [-1.96, 9.802, 2.079], [-5.881, 5.881, 2.079], [-5.881, 9.802, 2.079], [1.96, 5.881, 2.079], [-1.96, 3.921, 3.465], [-1.96, 7.841, 3.465], [-1.96, 11.762, 3.465], [-5.881, 7.841, 3.465], [1.96, 3.921, 3.465], [1.96, 7.841, 3.465], [0.0, 0.0, 4.852], [0.0, 3.921, 4.852], [0.0, 7.841, 4.852], [-3.921, 3.921, 4.852], [-3.921, 7.841, 4.852], [-3.921, 11.762, 4.852], [0.068, 1.97, 6.134], [-0.054, 5.888, 6.256], [-0.126, 9.8, 6.239], [-3.946, 5.869, 6.287], [-3.816, 9.804, 6.314], [-3.888, 13.701, 6.247], [-5.867, 9.837, 7.568], [1.965, 9.833, 7.325], [-1.993, 5.986, 7.718], [1.953, 5.836, 7.569], [-1.979, 13.545, 7.736], [-1.921, 9.795, 7.954], [-1.907, 3.872, 8.751], [-5.898, 7.787, 8.826], [1.946, 3.949, 9.015], [1.986, 7.901, 8.691], [-1.978, 7.735, 9.467], [-1.994, 11.778, 9.533], [-0.047, 0.63, 9.926], [0.436, 8.707, 10.249], [-0.077, 3.31, 10.074], [-4.322, 8.638, 10.335], [-4.207, 11.029, 10.559], [-3.22, 3.162, 10.55], [-6.428, 7.457, 11.401], [-0.678, 7.36, 11.519], [1.312, 4.381, 11.608], [2.741, 7.357, 11.69], [-4.645, 4.468, 11.664], [-3.191, 7.274, 11.728], [0.022, 1.849, 11.792], [-1.949, 9.736, 11.792], [-0.333, 5.426, 12.308], [-1.693, 2.816, 12.37], [-2.316, 13.329, 12.354], [-4.847, 8.107, 12.456], [1.122, 6.318, 12.384], [0.999, 8.074, 12.38], [-3.567, 10.676, 12.558], [-4.768, 6.334, 12.504], [-4.995, 11.515, 12.542], [-3.76, 14.151, 12.577], [-1.82, 6.171, 12.598], [-3.096, 3.674, 12.546], [-0.175, 3.68, 12.619], [-0.459, 8.938, 12.722], [-6.324, 8.932, 12.737], [-2.115, 11.562, 12.72], [2.443, 8.946, 12.783], [-3.37, 8.928, 12.854], [2.584, 5.474, 12.962], [-3.33, 5.453, 13.019], [1.301, 2.863, 13.12], [-1.936, 8.033, 13.096], [-0.687, 10.703, 13.139], [-0.034, 0.252, 13.207], [-1.568, 4.494, 13.835], [-3.513, 12.41, 13.87], [-0.269, 7.076, 13.9], [-6.159, 7.094, 13.903], [-4.853, 9.685, 13.939], [1.01, 9.705, 13.92], [1.406, 6.162, 14.573], [0.111, 3.554, 14.59], [-4.468, 6.161, 14.602], [-1.844, 11.413, 14.625], [2.713, 8.778, 14.655], [-3.184, 8.794, 14.722], [-6.309, 10.58, 14.942], [-5.03, 13.191, 14.863], [-1.746, 7.942, 14.933], [-7.624, 7.946, 14.986], [-0.429, 10.57, 14.964], [-3.059, 5.331, 14.884], [-3.369, 10.601, 15.057], [-2.054, 13.185, 15.055], [1.198, 7.926, 15.05], [-4.689, 7.933, 15.074], [-1.4, 2.73, 15.04], [-0.097, 5.324, 15.021], [-4.803, 11.414, 15.418], [-3.51, 14.001, 15.437], [-0.235, 8.773, 15.444], [-6.116, 8.785, 15.461], [-2.837, 3.556, 15.422], [-1.542, 6.151, 15.42], [-1.94, 9.753, 16.161], [-4.548, 4.52, 16.158], [2.626, 7.112, 16.164], [-3.249, 7.118, 16.156], [0.026, 1.912, 16.161], [1.334, 4.518, 16.149], [-3.644, 10.71, 16.894], [-2.344, 13.311, 16.885], [0.918, 8.077, 16.883], [-4.962, 8.083, 16.898], [-1.684, 2.864, 16.876], [-0.385, 5.465, 16.862], [-5.076, 11.538, 17.262], [-3.774, 14.139, 17.267], [-0.505, 8.916, 17.27], [-6.387, 8.925, 17.279], [-3.112, 3.692, 17.263], [-1.808, 6.3, 17.254], [-3.439, 8.913, 17.324], [-2.126, 11.532, 17.329], [1.126, 6.295, 17.322], [-4.75, 6.302, 17.325], [2.437, 8.913, 17.316], [-0.169, 3.694, 17.318], [1.258, 2.864, 17.724], [2.558, 5.467, 17.723], [-2.013, 8.081, 17.725], [-0.058, 0.244, 17.72], [-0.701, 10.697, 17.728], [-3.318, 5.472, 17.717], [-4.867, 9.742, 18.438], [-3.566, 12.343, 18.441], [-0.304, 7.115, 18.437], [-6.182, 7.126, 18.436], [1.008, 9.737, 18.435], [-1.603, 4.514, 18.431], [-3.158, 8.772, 19.167], [-1.85, 11.385, 19.166], [1.411, 6.155, 19.159], [-4.466, 6.166, 19.158], [2.719, 8.774, 19.155], [0.112, 3.548, 19.153], [-6.3, 10.558, 19.556], [-4.999, 13.164, 19.556], [-1.728, 7.938, 19.562], [-7.612, 7.946, 19.553], [-0.422, 10.549, 19.563], [-3.034, 5.336, 19.545], [-3.357, 10.55, 19.63], [-2.053, 13.172, 19.604], [1.208, 7.941, 19.609], [-4.668, 7.946, 19.621], [-1.394, 2.715, 19.604], [-0.092, 5.322, 19.619], [-4.791, 11.38, 20.001], [-3.484, 14.006, 19.979], [-0.219, 8.767, 20.007], [-6.097, 8.777, 19.998], [-2.826, 3.553, 19.972], [-1.526, 6.154, 19.999], [-1.924, 9.718, 20.744], [-4.538, 4.514, 20.715], [2.638, 7.113, 20.718], [-3.233, 7.121, 20.734], [0.041, 1.892, 20.716], [1.344, 4.495, 20.735], [-3.637, 10.689, 21.459], [-2.329, 13.32, 21.413], [0.926, 8.077, 21.44], [-4.941, 8.086, 21.452], [-1.665, 2.857, 21.414], [-0.381, 5.451, 21.439], [-5.067, 11.509, 21.854], [-3.757, 14.158, 21.81], [-0.489, 8.89, 21.874], [-6.377, 8.911, 21.842], [-3.101, 3.702, 21.795], [-1.818, 6.273, 21.836], [-3.424, 8.904, 21.979], [-2.119, 11.534, 21.902], [1.119, 6.294, 21.929], [-4.741, 6.302, 21.912], [2.448, 8.912, 21.909], [-0.153, 3.671, 21.941]]}, "structure_relaxed_in_r2scan": {"lattice_angstrom": [[3.921, 7.841, 0.0], [-7.841, 7.841, 0.0], [3.602, 0.68, 37.851]], "species": ["B", "B", "B", "B", "B", "B", "Fe", "Fe", "Fe", "Fe", "Fe", "Fe", "B", "B", "B", "B", "B", "B", "B", "B", "B", "B", "B", "B", "B", "B", "B", "B", "B", "B", "B", "B", "B", "B", "B", "B", "Fe", "Fe", "Fe", "Fe", "Fe", "Fe", "Si", "Si", "Si", "Si", "Si", "Fe", "Fe", "Ge", "Ge", "Si", "Ge", "Ge", "Ge", "Ge", "Si", "Si", "Si", "Si", "Si", "Si", "Ge", "Ge", "Ge", "Ge", "Ge", "Ge", "Si", "Si", "Si", "Si", "Si", "Si", "Ge", "Ge", "Ge", "Ge", "Ge", "Ge", "Si", "Si", "Si", "Si", "Si", "Si", "Ge", "Ge", "Ge", "Ge", "Ge", "Ge", "Si", "Si", "Si", "Si", "Si", "Si", "Ge", "Ge", "Ge", "Ge", "Ge", "Ge", "Si", "Si", "Si", "Si", "Si", "Si", "Ge", "Ge", "Ge", "Ge", "Ge", "Ge", "Si", "Si", "Si", "Si", "Si", "Si", "Ge", "Ge", "Ge", "Ge", "Ge", "Ge", "Si", "Si", "Si", "Si", "Si", "Si", "Ge", "Ge", "Ge", "Ge", "Ge", "Ge", "Si", "Si", "Si", "Si", "Si", "Si", "Fe", "Fe", "Fe", "Fe", "Fe", "Fe", "Fe", "Fe", "B", "B", "B", "B", "B", "B", "B", "B", "B", "B", "B", "B", "B", "B", "B", "B", "B", "B", "B", "B", "B", "B", "B", "B", "Fe", "Fe", "Fe", "Fe", "Fe", "Fe", "B", "B", "B", "B", "B", "B", "B", "B", "B", "B", "B", "B", "B", "B", "B", "B", "B", "B", "B", "B", "B", "B", "B", "B", "Fe", "Fe", "Fe", "Fe", "Fe", "Fe", "B", "B", "B", "B", "B", "B", "B", "B", "B", "B", "B", "B", "B", "B", "B", "B", "B", "B", "B", "B", "B", "B", "B", "B", "Fe", "Fe", "Fe", "Fe", "Fe", "Fe", "B", "B", "B", "B", "B", "B", "B", "B", "B", "B", "B", "B", "B", "B", "B", "B", "B", "B", "B", "B", "B", "B", "B", "B", "Fe", "Fe", "Fe", "Fe", "Fe", "Fe", "B", "B", "B", "B", "B", "B", "B", "B", "B", "B", "B", "B", "B", "B", "B", "B", "B", "B"], "cartesian_positions_angstrom": [[-1.071, 4.816, -15.69], [-4.341, 10.048, -15.662], [0.224, 7.412, -15.649], [-3.044, 12.623, -15.634], [-5.658, 7.399, -15.61], [1.533, 10.008, -15.629], [0.624, 3.895, -15.028], [-2.637, 9.156, -14.959], [-1.368, 11.637, -14.923], [1.928, 6.454, -14.964], [-3.982, 6.458, -14.899], [-0.705, 1.255, -14.929], [-0.944, 8.093, -14.184], [-4.219, 13.345, -14.132], [-2.287, 5.535, -14.086], [-5.531, 10.756, -14.136], [0.361, 10.708, -14.064], [-6.818, 8.124, -14.049], [-0.774, 4.741, -13.795], [-4.063, 9.935, -13.767], [-2.777, 12.466, -13.702], [0.54, 7.245, -13.688], [-2.515, 7.331, -13.678], [1.803, 9.868, -13.616], [2.11, 4.681, -13.694], [-5.385, 7.254, -13.537], [3.424, 7.312, -13.593], [-3.764, 4.646, -13.592], [-0.644, 2.958, -13.629], [0.785, 2.113, -13.609], [-3.909, 8.168, -13.508], [-1.172, 9.885, -13.496], [-5.2, 5.46, -13.381], [-2.558, 10.726, -13.281], [0.732, 5.567, -13.319], [2.008, 8.1, -13.335], [-1.038, 6.504, -12.792], [-5.495, 9.155, -12.755], [0.28, 8.918, -12.738], [-3.0, 14.184, -12.716], [-2.163, 3.881, -12.679], [-4.282, 11.661, -12.67], [0.064, 2.983, -11.744], [-2.848, 7.858, -11.704], [-0.513, 12.238, -11.648], [1.676, 4.647, -11.672], [3.098, 7.411, -11.509], [-1.653, 9.987, -11.336], [0.968, 6.709, -11.337], [0.777, 10.326, -10.891], [-0.89, 5.32, -10.772], [-0.589, 8.125, -10.774], [-4.098, 10.066, -10.816], [-3.595, 13.227, -10.553], [-3.898, 6.216, -10.246], [-0.006, 1.374, -10.117], [2.075, 6.028, -9.448], [-1.987, 9.878, -9.132], [-5.775, 9.742, -9.022], [-5.831, 5.917, -8.924], [1.977, 9.818, -8.88], [-2.08, 5.815, -8.797], [1.915, 4.036, -7.848], [-1.949, 7.916, -7.653], [1.947, 7.757, -7.676], [-1.92, 11.755, -7.611], [-5.871, 7.864, -7.541], [-1.966, 3.882, -7.466], [-0.035, 0.018, -6.231], [0.07, 3.927, -6.245], [0.011, 7.834, -6.253], [-3.942, 3.9, -6.175], [-3.894, 7.835, -6.218], [-3.977, 11.777, -6.318], [0.0, 1.96, -4.852], [0.0, 5.881, -4.852], [0.0, 9.802, -4.852], [-3.921, 5.881, -4.852], [-3.921, 9.802, -4.852], [-3.921, 13.722, -4.852], [-1.96, 13.722, -3.465], [-5.881, 9.802, -3.465], [1.96, 5.881, -3.465], [1.96, 9.802, -3.465], [-1.96, 5.881, -3.465], [-1.96, 9.802, -3.465], [-5.881, 7.841, -2.079], [1.96, 3.921, -2.079], [1.96, 7.841, -2.079], [-1.96, 3.921, -2.079], [-1.96, 7.841, -2.079], [-1.96, 11.762, -2.079], [-3.921, 3.921, -0.693], [-3.921, 7.841, -0.693], [-3.921, 11.762, -0.693], [0.0, 0.0, -0.693], [0.0, 3.921, -0.693], [0.0, 7.841, -0.693], [-3.921, 5.881, 0.693], [-3.921, 9.802, 0.693], [-3.921, 13.722, 0.693], [0.0, 1.96, 0.693], [0.0, 5.881, 0.693], [0.0, 9.802, 0.693], [1.96, 9.802, 2.079], [-1.96, 5.881, 2.079], [-1.96, 9.802, 2.079], [-5.881, 5.881, 2.079], [-5.881, 9.802, 2.079], [1.96, 5.881, 2.079], [-1.96, 3.921, 3.465], [-1.96, 7.841, 3.465], [-1.96, 11.762, 3.465], [-5.881, 7.841, 3.465], [1.96, 3.921, 3.465], [1.96, 7.841, 3.465], [0.0, 0.0, 4.852], [0.0, 3.921, 4.852], [0.0, 7.841, 4.852], [-3.921, 3.921, 4.852], [-3.921, 7.841, 4.852], [-3.921, 11.762, 4.852], [0.067, 1.973, 6.137], [-0.059, 5.884, 6.247], [-0.107, 9.804, 6.234], [-3.95, 5.873, 6.28], [-3.796, 9.8, 6.308], [-3.889, 13.704, 6.236], [-5.854, 9.835, 7.537], [1.976, 9.853, 7.336], [-1.999, 5.99, 7.705], [1.954, 5.847, 7.542], [-1.986, 13.55, 7.721], [-1.889, 9.816, 7.947], [-1.922, 3.897, 8.772], [-5.939, 7.805, 8.814], [1.956, 3.934, 8.979], [1.96, 7.908, 8.674], [-1.985, 7.765, 9.442], [-1.99, 11.778, 9.52], [-0.088, 0.579, 9.965], [0.422, 8.719, 10.254], [-0.066, 3.392, 10.074], [-4.282, 8.616, 10.273], [-4.16, 10.986, 10.497], [-3.286, 3.196, 10.532], [-6.464, 7.465, 11.443], [-0.738, 7.365, 11.508], [1.21, 4.397, 11.672], [2.683, 7.348, 11.747], [-4.675, 4.487, 11.683], [-3.274, 7.244, 11.783], [-0.014, 1.872, 11.79], [-2.012, 9.738, 11.817], [-0.416, 5.42, 12.258], [-1.74, 2.828, 12.424], [-2.379, 13.324, 12.297], [-4.904, 8.121, 12.488], [1.034, 6.35, 12.327], [0.938, 8.099, 12.342], [-3.633, 10.701, 12.541], [-4.845, 6.337, 12.528], [-5.035, 11.544, 12.522], [-3.793, 14.13, 12.551], [-1.86, 6.185, 12.61], [-3.12, 3.688, 12.542], [-0.248, 3.685, 12.662], [-0.516, 8.941, 12.719], [-6.356, 8.967, 12.73], [-2.172, 11.569, 12.701], [2.389, 8.964, 12.771], [-3.435, 8.939, 12.851], [2.516, 5.495, 12.966], [-3.382, 5.462, 13.045], [1.259, 2.888, 13.123], [-1.991, 8.054, 13.109], [-0.724, 10.719, 13.119], [-0.049, 0.256, 13.168], [-1.628, 4.516, 13.871], [-3.567, 12.412, 13.891], [-0.321, 7.149, 13.957], [-6.225, 7.085, 13.949], [-4.891, 9.752, 13.952], [0.957, 9.702, 13.947], [1.354, 6.193, 14.596], [0.052, 3.582, 14.625], [-4.525, 6.186, 14.621], [-1.898, 11.432, 14.64], [2.66, 8.809, 14.687], [-3.234, 8.828, 14.736], [-6.368, 10.603, 14.927], [-5.09, 13.215, 14.836], [-1.811, 7.972, 14.928], [-7.682, 7.968, 14.945], [-0.486, 10.591, 14.942], [-3.119, 5.353, 14.876], [-3.415, 10.624, 15.054], [-2.102, 13.195, 15.043], [1.155, 7.943, 15.04], [-4.742, 7.954, 15.034], [-1.46, 2.749, 15.031], [-0.142, 5.358, 14.99], [-4.858, 11.451, 15.376], [-3.57, 14.022, 15.4], [-0.289, 8.792, 15.424], [-6.171, 8.806, 15.409], [-2.893, 3.586, 15.389], [-1.601, 6.179, 15.382], [-1.987, 9.777, 16.172], [-4.596, 4.534, 16.174], [2.585, 7.15, 16.178], [-3.3, 7.151, 16.165], [-0.025, 1.932, 16.167], [1.279, 4.542, 16.156], [-3.68, 10.726, 16.908], [-2.378, 13.319, 16.904], [0.885, 8.094, 16.907], [-4.995, 8.098, 16.903], [-1.722, 2.877, 16.898], [-0.42, 5.483, 16.881], [-5.115, 11.561, 17.223], [-3.807, 14.16, 17.228], [-0.542, 8.934, 17.241], [-6.421, 8.941, 17.238], [-3.151, 3.712, 17.235], [-1.845, 6.322, 17.219], [-3.48, 8.934, 17.321], [-2.17, 11.553, 17.326], [1.085, 6.32, 17.311], [-4.789, 6.325, 17.315], [2.398, 8.935, 17.316], [-0.213, 3.718, 17.311], [1.221, 2.879, 17.674], [2.523, 5.484, 17.672], [-2.048, 8.095, 17.683], [-0.087, 0.258, 17.673], [-0.738, 10.713, 17.683], [-3.35, 5.49, 17.672], [-4.915, 9.761, 18.413], [-3.614, 12.367, 18.423], [-0.348, 7.139, 18.424], [-6.225, 7.149, 18.413], [0.964, 9.759, 18.421], [-1.65, 4.531, 18.42], [-3.215, 8.8, 19.17], [-1.907, 11.414, 19.168], [1.353, 6.184, 19.164], [-4.518, 6.197, 19.157], [2.665, 8.803, 19.162], [0.056, 3.578, 19.16], [-6.355, 10.578, 19.523], [-5.051, 13.19, 19.517], [-1.778, 7.96, 19.537], [-7.66, 7.969, 19.518], [-0.475, 10.573, 19.527], [-3.083, 5.359, 19.516], [-3.416, 10.575, 19.616], [-2.105, 13.196, 19.584], [1.152, 7.965, 19.608], [-4.721, 7.966, 19.616], [-1.453, 2.74, 19.599], [-0.152, 5.347, 19.616], [-4.85, 11.412, 19.937], [-3.536, 14.036, 19.918], [-0.273, 8.8, 19.959], [-6.148, 8.807, 19.946], [-2.883, 3.58, 19.923], [-1.577, 6.184, 19.96], [-1.97, 9.744, 20.684], [-4.578, 4.532, 20.657], [2.596, 7.139, 20.661], [-3.272, 7.131, 20.684], [-0.007, 1.908, 20.662], [1.295, 4.517, 20.682], [-3.671, 10.704, 21.446], [-2.361, 13.336, 21.396], [0.893, 8.1, 21.445], [-4.974, 8.107, 21.447], [-1.696, 2.865, 21.423], [-0.414, 5.472, 21.458], [-5.116, 11.536, 21.808], [-3.801, 14.175, 21.771], [-0.542, 8.927, 21.843], [-6.426, 8.929, 21.822], [-3.151, 3.712, 21.774], [-1.856, 6.304, 21.844], [-3.457, 8.928, 21.966], [-2.15, 11.557, 21.88], [1.092, 6.317, 21.92], [-4.767, 6.312, 21.901], [2.413, 8.932, 21.902], [-0.189, 3.695, 21.94]]}}, {"contact_face": "(010)", "contact_strains_percent": [3.0, -5.5], "area_angstrom2": 92.2, "formula": "B140Fe46Ge54Si60", "electron_barrier_eV": 0.74, "hole_barrier_eV": 0.29, "interface_energy_J_per_m2": 1.76, "rough_electron_barriers_at_the_semiconductors_upper_and_lower_faces_from_the_field_in_its_middle_eV": [0.63, 0.85], "k_mesh": [6, 2, 1], "largest_force_eV_per_angstrom": 0.088, "relaxation_settled": true, "thickest_mixed_layer_angstrom": 0.5, "contact_atoms": 186, "contact_atoms_over_3.6_angstrom_from_the_semiconductors": 115, "structure_from_the_learned_potential": {"lattice_angstrom": [[3.921, 3.921, 0.0], [-11.762, 11.762, 0.0], [6.234, -2.625, 40.15]], "species": ["B", "B", "B", "B", "B", "B", "B", "Fe", "Fe", "Fe", "Fe", "Fe", "Fe", "Fe", "B", "B", "B", "B", "B", "B", "B", "B", "B", "B", "B", "B", "B", "B", "B", "B", "B", "B", "B", "B", "B", "B", "B", "B", "B", "B", "B", "B", "Fe", "Fe", "Fe", "Fe", "Fe", "Fe", "Fe", "Fe", "Si", "Fe", "Si", "Si", "Si", "Si", "Si", "Ge", "Ge", "Ge", "Ge", "Ge", "Ge", "Si", "Si", "Si", "Si", "Si", "Si", "Ge", "Ge", "Ge", "Ge", "Ge", "Ge", "Si", "Si", "Si", "Si", "Si", "Si", "Ge", "Ge", "Ge", "Ge", "Ge", "Ge", "Si", "Si", "Si", "Si", "Si", "Si", "Ge", "Ge", "Ge", "Ge", "Ge", "Ge", "Si", "Si", "Si", "Si", "Si", "Si", "Ge", "Ge", "Ge", "Ge", "Ge", "Ge", "Si", "Si", "Si", "Si", "Si", "Si", "Ge", "Ge", "Ge", "Ge", "Ge", "Ge", "Si", "Si", "Si", "Si", "Si", "Si", "Ge", "Ge", "Ge", "Ge", "Ge", "Ge", "Si", "Si", "Si", "Si", "Si", "Si", "Ge", "Ge", "Ge", "Ge", "Ge", "Ge", "Si", "Si", "Si", "Si", "Si", "Si", "Ge", "Ge", "Ge", "Ge", "Ge", "Ge", "Si", "Fe", "Si", "Fe", "Si", "Si", "Si", "Si", "Fe", "Fe", "Fe", "Fe", "Fe", "Fe", "Fe", "B", "B", "B", "B", "B", "B", "B", "B", "B", "B", "B", "B", "B", "B", "B", "B", "B", "B", "B", "B", "B", "B", "B", "B", "B", "B", "B", "B", "Fe", "Fe", "Fe", "Fe", "Fe", "Fe", "Fe", "B", "B", "B", "B", "B", "B", "B", "B", "B", "B", "B", "B", "B", "B", "B", "B", "B", "B", "B", "B", "B", "B", "B", "B", "B", "B", "B", "B", "Fe", "Fe", "Fe", "Fe", "Fe", "Fe", "Fe", "B", "B", "B", "B", "B", "B", "B", "B", "B", "B", "B", "B", "B", "B", "B", "B", "B", "B", "B", "B", "B", "B", "B", "B", "B", "B", "B", "B", "Fe", "Fe", "Fe", "Fe", "Fe", "Fe", "Fe", "B", "B", "B", "B", "B", "B", "B", "B", "B", "B", "B", "B", "B", "B", "B", "B", "B", "B", "B", "B", "B"], "cartesian_positions_angstrom": [[-3.394, 8.739, -16.385], [-6.203, 9.283, -16.349], [-9.007, 9.841, -16.332], [-7.879, 14.318, -16.307], [1.085, 3.115, -16.284], [-0.6, 8.171, -16.298], [-1.715, 3.682, -16.263], [-6.866, 12.492, -15.659], [-4.095, 11.95, -15.662], [-5.165, 7.481, -15.661], [-9.665, 13.046, -15.625], [-0.676, 1.902, -15.608], [-2.428, 6.939, -15.634], [0.407, 6.352, -15.598], [-5.873, 10.713, -14.967], [-4.2, 5.685, -14.947], [-3.025, 10.263, -14.951], [-11.402, 11.814, -14.889], [-8.669, 11.266, -14.91], [-1.378, 5.15, -14.866], [1.459, 4.574, -14.84], [-3.503, 8.499, -14.736], [-6.32, 8.916, -14.703], [-9.123, 9.492, -14.677], [-7.981, 13.951, -14.646], [-0.74, 7.806, -14.637], [1.002, 2.76, -14.603], [-1.825, 3.351, -14.569], [-7.178, 11.48, -13.871], [-4.409, 10.962, -13.874], [-0.867, 0.919, -13.812], [-2.783, 6.02, -13.795], [-5.386, 6.516, -13.792], [-9.9, 12.05, -13.716], [-4.955, 8.293, -13.749], [0.155, 5.323, -13.685], [-2.299, 7.789, -13.704], [-6.67, 13.21, -13.702], [-7.789, 8.772, -13.718], [-9.449, 13.729, -13.651], [0.574, 7.044, -13.606], [-0.468, 2.671, -13.575], [-3.263, 9.542, -13.106], [-6.051, 9.935, -13.107], [1.513, 3.726, -13.048], [-7.658, 14.894, -13.025], [-4.425, 4.89, -13.032], [-8.77, 10.398, -13.034], [-1.776, 4.46, -12.999], [-3.922, 7.348, -12.171], [-1.747, 6.652, -12.037], [-4.332, 11.742, -12.018], [-6.717, 11.999, -11.955], [-6.1, 7.429, -11.972], [-0.77, 0.83, -11.84], [-0.086, 4.11, -11.584], [-3.255, 3.686, -11.465], [-7.738, 13.896, -10.729], [-3.921, 9.438, -10.723], [-7.949, 9.71, -10.644], [-4.027, 5.843, -10.413], [-0.039, 2.218, -10.121], [0.088, 5.857, -9.995], [-5.901, 9.804, -9.275], [-9.653, 13.718, -9.148], [-9.825, 9.908, -9.13], [-2.091, 9.722, -9.068], [-2.05, 5.882, -8.932], [-1.888, 1.979, -8.678], [-5.871, 11.773, -7.801], [-5.943, 7.862, -7.762], [-9.735, 11.793, -7.677], [-2.032, 7.856, -7.586], [2.043, 3.816, -7.57], [-1.977, 3.989, -7.46], [-7.87, 7.847, -6.308], [-7.781, 11.759, -6.286], [-0.063, 7.851, -6.196], [-4.017, 7.843, -6.262], [0.082, -0.003, -6.231], [0.049, 3.917, -6.206], [-7.841, 9.802, -4.852], [-7.841, 13.722, -4.852], [-3.921, 5.881, -4.852], [-3.921, 9.802, -4.852], [0.0, 1.96, -4.852], [0.0, 5.881, -4.852], [-5.881, 5.881, -3.465], [-5.881, 9.802, -3.465], [1.96, 5.881, -3.465], [-1.96, 5.881, -3.465], [-9.802, 9.802, -3.465], [1.96, 1.96, -3.465], [-5.881, 7.841, -2.079], [-5.881, 11.762, -2.079], [-1.96, 3.921, -2.079], [-1.96, 7.841, -2.079], [-9.802, 11.762, -2.079], [1.96, 3.921, -2.079], [0.0, 7.841, -0.693], [-3.921, 7.841, -0.693], [0.0, 0.0, -0.693], [0.0, 3.921, -0.693], [-3.921, 11.762, -0.693], [-7.841, 11.762, -0.693], [-3.921, 5.881, 0.693], [-3.921, 9.802, 0.693], [0.0, 1.96, 0.693], [0.0, 5.881, 0.693], [-7.841, 9.802, 0.693], [-7.841, 13.722, 0.693], [1.96, 5.881, 2.079], [-1.96, 5.881, 2.079], [-9.802, 9.802, 2.079], [1.96, 1.96, 2.079], [-5.881, 5.881, 2.079], [-5.881, 9.802, 2.079], [-1.96, 3.921, 3.465], [-1.96, 7.841, 3.465], [-9.802, 11.762, 3.465], [1.96, 3.921, 3.465], [-5.881, 7.841, 3.465], [-5.881, 11.762, 3.465], [0.0, 0.0, 4.852], [0.0, 3.921, 4.852], [-3.921, 11.762, 4.852], [-7.841, 11.762, 4.852], [0.0, 7.841, 4.852], [-3.921, 7.841, 4.852], [-0.01, 1.967, 6.203], [-0.058, 5.885, 6.236], [-7.786, 9.792, 6.246], [-7.826, 13.718, 6.203], [-3.947, 5.889, 6.291], [-3.897, 9.787, 6.299], [1.963, 1.972, 7.545], [-1.989, 2.013, 7.546], [-5.86, 13.675, 7.562], [-1.991, 5.894, 7.7], [-5.855, 9.712, 7.713], [-5.875, 5.887, 7.777], [-9.822, 11.746, 8.869], [1.95, 3.97, 8.864], [-5.833, 11.746, 8.981], [-1.997, 3.88, 9.034], [-1.925, 7.817, 9.176], [-5.901, 7.816, 9.277], [-7.869, 11.84, 10.203], [-0.022, 0.109, 10.208], [0.042, 3.919, 10.278], [0.061, 7.724, 10.615], [-4.073, 11.753, 10.637], [-3.849, 7.758, 10.68], [-7.894, 13.832, 11.444], [0.112, 1.982, 11.63], [-2.207, 9.536, 11.887], [0.0, 5.625, 11.983], [-3.247, 5.74, 12.026], [-7.832, 10.516, 12.158], [-4.884, 10.182, 12.322], [-8.285, 8.374, 12.857], [-6.094, 8.05, 12.922], [-3.871, 8.152, 12.982], [-9.696, 13.566, 12.992], [-6.267, 13.41, 13.055], [-1.634, 2.656, 13.078], [-1.323, 7.58, 13.283], [-1.722, 5.338, 13.957], [-6.375, 11.024, 14.006], [-4.622, 5.869, 14.026], [-0.061, 0.342, 14.053], [0.997, 4.884, 14.051], [-9.067, 11.507, 14.073], [-3.292, 10.346, 14.086], [-5.133, 9.258, 14.623], [-8.012, 9.724, 14.618], [2.075, 3.103, 14.638], [-3.578, 4.181, 14.674], [-0.739, 3.609, 14.682], [-2.457, 8.651, 14.72], [-6.851, 14.347, 14.747], [-2.911, 6.921, 14.74], [-0.081, 6.41, 14.785], [-7.328, 12.597, 14.794], [-4.544, 11.894, 14.817], [-5.607, 7.48, 14.863], [-1.199, 1.842, 14.863], [-10.143, 13.053, 14.887], [-6.524, 9.949, 15.583], [0.75, 3.779, 15.606], [-8.214, 15.004, 15.628], [-2.059, 4.352, 15.614], [-9.267, 10.508, 15.679], [-3.704, 9.416, 15.698], [-4.857, 4.919, 15.692], [-1.594, 6.12, 15.897], [-6.065, 11.739, 15.912], [0.103, 1.118, 15.909], [-8.823, 12.318, 15.926], [-4.372, 6.686, 15.931], [-7.159, 7.26, 15.942], [1.199, 5.579, 15.924], [-5.389, 8.486, 16.614], [-2.618, 7.885, 16.618], [-8.183, 9.024, 16.62], [0.172, 7.36, 16.618], [1.898, 2.343, 16.621], [-7.064, 13.542, 16.641], [-0.931, 2.894, 16.626], [-9.18, 10.866, 17.332], [-6.401, 10.309, 17.279], [-8.079, 15.352, 17.303], [-1.934, 4.699, 17.282], [0.875, 4.145, 17.287], [-4.732, 5.267, 17.33], [-3.606, 9.748, 17.342], [-5.944, 12.065, 17.579], [-7.057, 7.595, 17.601], [-8.728, 12.638, 17.593], [1.328, 5.904, 17.577], [0.22, 1.432, 17.577], [-1.471, 6.456, 17.573], [-4.268, 7.034, 17.596], [-7.889, 10.1, 18.276], [-5.116, 9.56, 18.275], [-6.774, 14.601, 18.28], [-0.624, 3.954, 18.257], [2.18, 3.4, 18.267], [-3.429, 4.506, 18.264], [-2.314, 8.979, 18.276], [-4.444, 12.258, 18.594], [-5.566, 7.787, 18.593], [-7.232, 12.827, 18.599], [-1.085, 2.178, 18.572], [-10.037, 13.384, 18.58], [0.028, 6.653, 18.574], [-2.768, 7.21, 18.587], [-6.236, 11.002, 19.262], [-3.441, 10.44, 19.261], [-9.021, 11.558, 19.267], [1.043, 4.834, 19.243], [-0.069, 0.357, 19.252], [-1.76, 5.394, 19.235], [-4.564, 5.959, 19.25], [-8.03, 9.731, 19.94], [-5.245, 9.169, 19.931], [-6.901, 14.214, 19.938], [-0.752, 3.566, 19.908], [2.058, 3.007, 19.919], [-3.561, 4.122, 19.913], [-2.446, 8.601, 19.926], [-4.568, 11.887, 20.254], [-5.698, 7.4, 20.246], [-7.36, 12.45, 20.255], [-1.205, 1.798, 20.223], [-10.155, 12.999, 20.235], [-0.096, 6.271, 20.222], [-2.899, 6.829, 20.235], [-9.321, 10.486, 20.931], [-6.53, 9.928, 20.924], [-8.201, 14.96, 20.905], [-2.053, 4.308, 20.883], [0.756, 3.748, 20.886], [-4.861, 4.87, 20.893], [-3.74, 9.356, 20.909], [-6.07, 11.696, 21.237], [-7.199, 7.205, 21.23], [-8.864, 12.254, 21.239], [1.206, 5.524, 21.192], [0.099, 1.05, 21.206], [-1.6, 6.08, 21.199], [-4.404, 6.642, 21.211], [-8.19, 9.04, 21.917], [-5.405, 8.478, 21.901], [-7.074, 13.522, 21.916], [-0.906, 2.88, 21.868], [1.899, 2.312, 21.887], [0.195, 7.35, 21.864], [-2.606, 7.913, 21.883], [-9.201, 10.849, 22.601], [-6.406, 10.298, 22.592], [-8.075, 15.336, 22.565], [-1.927, 4.696, 22.533], [0.883, 4.139, 22.534], [-4.737, 5.25, 22.543], [-3.612, 9.729, 22.565], [-5.944, 12.078, 22.893], [-7.071, 7.577, 22.888], [-8.74, 12.621, 22.904], [1.334, 5.911, 22.833], [0.227, 1.427, 22.853], [-1.473, 6.466, 22.846], [-4.275, 7.023, 22.858], [-7.898, 10.096, 23.624], [-5.102, 9.536, 23.589], [-6.791, 14.586, 23.61], [-0.614, 3.966, 23.533], [2.175, 3.386, 23.546], [-3.431, 4.498, 23.525], [-2.31, 8.973, 23.561]]}, "structure_relaxed_in_r2scan": {"lattice_angstrom": [[3.921, 3.921, 0.0], [-11.762, 11.762, 0.0], [6.265, -2.587, 40.112]], "species": ["B", "B", "B", "B", "B", "B", "B", "Fe", "Fe", "Fe", "Fe", "Fe", "Fe", "Fe", "B", "B", "B", "B", "B", "B", "B", "B", "B", "B", "B", "B", "B", "B", "B", "B", "B", "B", "B", "B", "B", "B", "B", "B", "B", "B", "B", "B", "Fe", "Fe", "Fe", "Fe", "Fe", "Fe", "Fe", "Fe", "Si", "Fe", "Si", "Si", "Si", "Si", "Si", "Ge", "Ge", "Ge", "Ge", "Ge", "Ge", "Si", "Si", "Si", "Si", "Si", "Si", "Ge", "Ge", "Ge", "Ge", "Ge", "Ge", "Si", "Si", "Si", "Si", "Si", "Si", "Ge", "Ge", "Ge", "Ge", "Ge", "Ge", "Si", "Si", "Si", "Si", "Si", "Si", "Ge", "Ge", "Ge", "Ge", "Ge", "Ge", "Si", "Si", "Si", "Si", "Si", "Si", "Ge", "Ge", "Ge", "Ge", "Ge", "Ge", "Si", "Si", "Si", "Si", "Si", "Si", "Ge", "Ge", "Ge", "Ge", "Ge", "Ge", "Si", "Si", "Si", "Si", "Si", "Si", "Ge", "Ge", "Ge", "Ge", "Ge", "Ge", "Si", "Si", "Si", "Si", "Si", "Si", "Ge", "Ge", "Ge", "Ge", "Ge", "Ge", "Si", "Si", "Si", "Si", "Si", "Si", "Ge", "Ge", "Ge", "Ge", "Ge", "Ge", "Si", "Fe", "Si", "Fe", "Si", "Si", "Si", "Si", "Fe", "Fe", "Fe", "Fe", "Fe", "Fe", "Fe", "B", "B", "B", "B", "B", "B", "B", "B", "B", "B", "B", "B", "B", "B", "B", "B", "B", "B", "B", "B", "B", "B", "B", "B", "B", "B", "B", "B", "Fe", "Fe", "Fe", "Fe", "Fe", "Fe", "Fe", "B", "B", "B", "B", "B", "B", "B", "B", "B", "B", "B", "B", "B", "B", "B", "B", "B", "B", "B", "B", "B", "B", "B", "B", "B", "B", "B", "B", "Fe", "Fe", "Fe", "Fe", "Fe", "Fe", "Fe", "B", "B", "B", "B", "B", "B", "B", "B", "B", "B", "B", "B", "B", "B", "B", "B", "B", "B", "B", "B", "B", "B", "B", "B", "B", "B", "B", "B", "Fe", "Fe", "Fe", "Fe", "Fe", "Fe", "Fe", "B", "B", "B", "B", "B", "B", "B", "B", "B", "B", "B", "B", "B", "B", "B", "B", "B", "B", "B", "B", "B"], "cartesian_positions_angstrom": [[-3.418, 8.717, -16.345], [-6.23, 9.267, -16.324], [-9.037, 9.809, -16.298], [-7.912, 14.311, -16.275], [1.057, 3.086, -16.267], [-0.621, 8.154, -16.285], [-1.741, 3.668, -16.247], [-6.913, 12.473, -15.642], [-4.102, 11.933, -15.657], [-5.215, 7.467, -15.659], [-9.69, 13.018, -15.623], [-0.731, 1.863, -15.602], [-2.434, 6.916, -15.635], [0.417, 6.364, -15.6], [-5.897, 10.718, -14.928], [-4.206, 5.696, -14.92], [-3.044, 10.24, -14.926], [-11.439, 11.798, -14.881], [-8.698, 11.256, -14.883], [-1.384, 5.127, -14.854], [1.421, 4.56, -14.818], [-3.508, 8.46, -14.678], [-6.341, 8.9, -14.674], [-9.145, 9.449, -14.641], [-8.007, 13.907, -14.616], [-0.725, 7.791, -14.626], [0.964, 2.702, -14.583], [-1.841, 3.318, -14.556], [-7.201, 11.48, -13.848], [-4.418, 10.938, -13.845], [-0.905, 0.874, -13.816], [-2.761, 5.997, -13.791], [-5.404, 6.515, -13.779], [-9.952, 12.0, -13.709], [-4.97, 8.294, -13.729], [0.126, 5.327, -13.657], [-2.282, 7.736, -13.688], [-6.703, 13.176, -13.65], [-7.812, 8.742, -13.686], [-9.479, 13.696, -13.623], [0.547, 6.998, -13.572], [-0.509, 2.607, -13.566], [-3.228, 9.523, -13.084], [-6.114, 9.917, -13.092], [1.474, 3.668, -13.053], [-7.729, 14.872, -13.026], [-4.43, 4.902, -13.054], [-8.78, 10.394, -13.034], [-1.788, 4.418, -13.005], [-3.891, 7.347, -12.172], [-1.663, 6.589, -12.061], [-4.344, 11.681, -11.998], [-6.758, 11.895, -11.911], [-6.088, 7.431, -11.948], [-0.843, 0.842, -11.855], [-0.082, 4.145, -11.538], [-3.269, 3.76, -11.422], [-7.722, 13.855, -10.734], [-3.899, 9.491, -10.681], [-7.92, 9.668, -10.624], [-3.981, 5.858, -10.374], [-0.034, 2.22, -10.149], [0.091, 5.896, -9.983], [-5.893, 9.819, -9.25], [-9.642, 13.693, -9.153], [-9.812, 9.875, -9.128], [-2.061, 9.743, -9.056], [-2.026, 5.911, -8.882], [-1.87, 1.989, -8.681], [-5.877, 11.771, -7.761], [-5.934, 7.868, -7.737], [-9.743, 11.775, -7.676], [-2.018, 7.888, -7.557], [2.037, 3.814, -7.587], [-1.961, 3.99, -7.453], [-7.866, 7.849, -6.292], [-7.797, 11.756, -6.277], [-0.043, 7.852, -6.187], [-4.002, 7.847, -6.248], [0.073, -0.004, -6.234], [0.058, 3.916, -6.199], [-7.841, 9.802, -4.852], [-7.841, 13.722, -4.852], [-3.921, 5.881, -4.852], [-3.921, 9.802, -4.852], [0.0, 1.96, -4.852], [0.0, 5.881, -4.852], [-5.881, 5.881, -3.465], [-5.881, 9.802, -3.465], [1.96, 5.881, -3.465], [-1.96, 5.881, -3.465], [-9.802, 9.802, -3.465], [1.96, 1.96, -3.465], [-5.881, 7.841, -2.079], [-5.881, 11.762, -2.079], [-1.96, 3.921, -2.079], [-1.96, 7.841, -2.079], [-9.802, 11.762, -2.079], [1.96, 3.921, -2.079], [0.0, 7.841, -0.693], [-3.921, 7.841, -0.693], [0.0, 0.0, -0.693], [0.0, 3.921, -0.693], [-3.921, 11.762, -0.693], [-7.841, 11.762, -0.693], [-3.921, 5.881, 0.693], [-3.921, 9.802, 0.693], [0.0, 1.96, 0.693], [0.0, 5.881, 0.693], [-7.841, 9.802, 0.693], [-7.841, 13.722, 0.693], [1.96, 5.881, 2.079], [-1.96, 5.881, 2.079], [-9.802, 9.802, 2.079], [1.96, 1.96, 2.079], [-5.881, 5.881, 2.079], [-5.881, 9.802, 2.079], [-1.96, 3.921, 3.465], [-1.96, 7.841, 3.465], [-9.802, 11.762, 3.465], [1.96, 3.921, 3.465], [-5.881, 7.841, 3.465], [-5.881, 11.762, 3.465], [0.0, 0.0, 4.852], [0.0, 3.921, 4.852], [-3.921, 11.762, 4.852], [-7.841, 11.762, 4.852], [0.0, 7.841, 4.852], [-3.921, 7.841, 4.852], [0.001, 1.963, 6.184], [-0.066, 5.882, 6.227], [-7.784, 9.799, 6.256], [-7.833, 13.716, 6.192], [-3.963, 5.886, 6.286], [-3.889, 9.786, 6.294], [1.963, 1.959, 7.537], [-1.978, 1.971, 7.498], [-5.876, 13.707, 7.549], [-2.008, 5.872, 7.678], [-5.829, 9.753, 7.714], [-5.884, 5.863, 7.786], [-9.853, 11.756, 8.881], [1.96, 3.954, 8.844], [-5.837, 11.8, 8.987], [-1.993, 3.83, 8.966], [-1.956, 7.772, 9.196], [-5.897, 7.828, 9.267], [-7.89, 11.85, 10.189], [-0.056, 0.096, 10.237], [0.035, 3.864, 10.209], [0.096, 7.526, 10.534], [-4.063, 12.032, 10.634], [-3.892, 7.562, 10.758], [-7.945, 13.816, 11.478], [0.029, 2.0, 11.639], [-2.22, 9.291, 11.903], [0.029, 5.502, 11.945], [-3.308, 5.494, 11.927], [-7.855, 10.525, 12.155], [-4.978, 10.221, 12.541], [-8.266, 8.348, 12.852], [-6.13, 7.722, 12.625], [-4.092, 8.266, 13.038], [-9.775, 13.569, 12.976], [-6.284, 13.381, 13.07], [-1.673, 2.773, 13.111], [-1.304, 7.5, 13.325], [-1.829, 5.276, 13.902], [-6.429, 11.054, 14.029], [-4.572, 5.901, 14.029], [-0.004, 0.349, 14.087], [1.094, 4.928, 14.043], [-9.094, 11.51, 14.077], [-3.253, 10.379, 14.133], [-5.109, 9.338, 14.631], [-8.007, 9.729, 14.591], [2.097, 3.099, 14.62], [-3.594, 4.15, 14.647], [-0.69, 3.617, 14.689], [-2.439, 8.648, 14.701], [-6.86, 14.332, 14.744], [-2.887, 6.956, 14.73], [-0.085, 6.374, 14.78], [-7.348, 12.626, 14.81], [-4.548, 11.91, 14.809], [-5.521, 7.55, 14.755], [-1.172, 1.883, 14.858], [-10.136, 13.085, 14.884], [-6.513, 9.962, 15.575], [0.779, 3.813, 15.579], [-8.207, 15.006, 15.622], [-2.055, 4.342, 15.601], [-9.263, 10.513, 15.672], [-3.682, 9.43, 15.702], [-4.829, 4.954, 15.67], [-1.602, 6.127, 15.859], [-6.056, 11.779, 15.91], [0.114, 1.145, 15.912], [-8.822, 12.34, 15.92], [-4.353, 6.733, 15.91], [-7.12, 7.309, 15.92], [1.228, 5.599, 15.916], [-5.397, 8.512, 16.62], [-2.6, 7.908, 16.64], [-8.163, 9.054, 16.626], [0.16, 7.39, 16.616], [1.889, 2.359, 16.622], [-7.062, 13.556, 16.659], [-0.93, 2.907, 16.633], [-9.18, 10.887, 17.315], [-6.398, 10.331, 17.272], [-8.072, 15.38, 17.29], [-1.945, 4.7, 17.261], [0.889, 4.18, 17.269], [-4.734, 5.299, 17.311], [-3.589, 9.756, 17.342], [-5.934, 12.093, 17.563], [-7.044, 7.612, 17.575], [-8.729, 12.668, 17.574], [1.334, 5.94, 17.553], [0.226, 1.465, 17.563], [-1.475, 6.482, 17.541], [-4.26, 7.07, 17.565], [-7.888, 10.137, 18.265], [-5.107, 9.588, 18.263], [-6.773, 14.632, 18.271], [-0.616, 3.982, 18.243], [2.185, 3.436, 18.251], [-3.436, 4.538, 18.25], [-2.3, 9.013, 18.268], [-4.43, 12.275, 18.57], [-5.556, 7.802, 18.573], [-7.232, 12.832, 18.58], [-1.078, 2.195, 18.556], [-10.033, 13.406, 18.562], [0.034, 6.664, 18.549], [-2.765, 7.23, 18.574], [-6.223, 11.021, 19.263], [-3.427, 10.466, 19.261], [-9.023, 11.586, 19.265], [1.051, 4.864, 19.242], [-0.058, 0.381, 19.252], [-1.75, 5.415, 19.224], [-4.553, 5.986, 19.251], [-8.011, 9.773, 19.926], [-5.226, 9.203, 19.919], [-6.886, 14.249, 19.931], [-0.738, 3.6, 19.898], [2.07, 3.046, 19.904], [-3.547, 4.162, 19.899], [-2.434, 8.635, 19.916], [-4.556, 11.9, 20.228], [-5.688, 7.413, 20.226], [-7.35, 12.464, 20.23], [-1.2, 1.813, 20.204], [-10.153, 13.023, 20.217], [-0.089, 6.29, 20.201], [-2.892, 6.845, 20.216], [-9.31, 10.505, 20.929], [-6.518, 9.94, 20.923], [-8.193, 14.98, 20.903], [-2.044, 4.327, 20.877], [0.761, 3.77, 20.883], [-4.852, 4.891, 20.89], [-3.73, 9.373, 20.906], [-6.052, 11.729, 21.216], [-7.183, 7.241, 21.219], [-8.847, 12.298, 21.215], [1.22, 5.562, 21.181], [0.11, 1.087, 21.191], [-1.59, 6.116, 21.182], [-4.388, 6.678, 21.201], [-8.186, 9.062, 21.884], [-5.387, 8.5, 21.87], [-7.062, 13.542, 21.885], [-0.897, 2.908, 21.849], [1.911, 2.35, 21.864], [0.207, 7.384, 21.844], [-2.591, 7.938, 21.864], [-9.194, 10.86, 22.594], [-6.404, 10.298, 22.584], [-8.069, 15.346, 22.556], [-1.924, 4.708, 22.525], [0.893, 4.16, 22.528], [-4.734, 5.261, 22.54], [-3.608, 9.747, 22.556], [-5.945, 12.095, 22.877], [-7.065, 7.609, 22.879], [-8.735, 12.657, 22.876], [1.344, 5.95, 22.823], [0.233, 1.461, 22.841], [-1.468, 6.497, 22.835], [-4.274, 7.055, 22.855], [-7.904, 10.102, 23.613], [-5.098, 9.56, 23.58], [-6.778, 14.616, 23.599], [-0.605, 3.993, 23.526], [2.182, 3.421, 23.544], [-3.426, 4.53, 23.531], [-2.312, 8.994, 23.561]]}}], "notes_on_the_results": {"notes": ["the search could add or remove atoms at the chemical potentials given, as if from a reservoir, and the interface energy includes what that gained; had the two crystals been their only source, with pure elements left over, the same cells would give 1.88 J/m², or less if those elements reacted in turn"]}, "run_times": ["structure search with the learned potential PET-MAD, 6 runs (179 to 300 atoms): 1,007 to 1,907 s each on 16 vCPUs (AMD EPYC, Intel Xeon).", "r²SCAN relaxation in our DFT code, 3 runs (248 to 300 atoms): 938 to 1,985 s each on 16 vCPUs (AMD EPYC, Intel Xeon).", "r²SCAN single point in our DFT code (248 atoms): 308 s on 60 vCPUs (AMD EPYC).", "r²SCAN single point in our DFT code, 2 runs (292 to 300 atoms): 192 to 324 s each on 60 vCPUs (AMD EPYC)."]}